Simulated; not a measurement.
{"formula": "Cs2PtAs2S6", "space_group": "P-3", "property": "relaxed structure and formation energy", "method": {"name": "r²SCAN+rVV10", "program": "dft"}, "notes": ["A learned potential took the relaxation's first steps, and DFT finished it. No distortion of lower symmetry was looked for, except any that an order of spins or orbitals brings, so the crystal may be unstable against one.", "The values with spin–orbit coupling rest on a further run, with no atom moved. All the others leave it out.", "The hull is built from a list of measured and predicted phases of these elements, in the same method. Most of those were relaxed by a learned potential and then loosely by DFT, which in a few left the potential's cell as it was.", "In our tests the cohesive energies of 22 transition metals missed by 0.4 eV per atom on average, and a compound carries its elements' errors in proportion.", "The formation energy is relative to bcc Cs, fcc Pt, grey As and orthorhombic S₈.", "Our list of phases has no other structure of this formula, so none was compared."], "caution": "Some of these results are doubtful; see the notes after them.", "structure": {"cell": {"a": 6.574, "c": 7.727}, "sites": [["Cs", "2d", "1/3", "2/3", 0.4107], ["Pt", "1a", 0, 0, 0], ["As", "2d", "1/3", "2/3", 0.9558], ["S", "6g", 0.1285, 0.3265, 0.8066]], "relaxed_in": "r²SCAN+rVV10", "before_relaxation": {"source": "a calculated one, made by putting other elements into a structure from the Materials Project or the Crystallography Open Database and relaxing it with the learned potential PET-OMat", "space_group": "P-3", "cell": {"a": 6.655, "c": 7.914}, "sites": [["Cs", "2d", "1/3", "2/3", 0.4096], ["Pt", "1a", 0, 0, 0], ["As", "2d", "1/3", "2/3", 0.9586], ["S", "6g", 0.1196, 0.3282, 0.812]]}}, "values": {"formation_energy_eV_per_atom": -0.701, "energy_above_hull_meV_per_atom": 17, "cohesive_energy_eV_per_atom": 3.63, "band_gap_eV": 0.91, "gap_is_direct": false, "least_direct_gap_eV": 1.4, "density_g_per_cm3": 4.61, "volume_Å3_per_atom": 26.29, "magnetic_order": "none", "formation_energy_with_spin_orbit_eV_per_atom": -0.703, "band_gap_with_spin_orbit_eV": 0.95, "least_direct_gap_with_spin_orbit_eV": 1.44, "dimensions_of_bonding": 3, "is_polar": false, "nearest_neighbours_Å": {"As–S": 2.27, "Pt–S": 2.4, "Cs–S": 3.49}, "neighbours": {"Cs": "9 S (3 at 3.49, 3 at 3.63 and 3 at 3.90 Å) and 1 As at 3.52 Å [1 more As at 4.21 Å]", "Pt": "6 S at 2.40 Å [PtS₆ octahedron, angles 85 to 95°]", "As": "3 S at 2.27 Å and 1 Cs at 3.52 Å", "S": "1 As at 2.27 Å, 1 Pt at 2.40 Å (As–S–Pt 110°) and 3 Cs (1 at 3.49, 1 at 3.63 and 1 at 3.90 Å)"}, "lowest_mixture_of_other_formulas": [{"formula": "CsAsS2", "space_group": "P2_1/c", "share_of_atoms": 0.727, "formation_energy_eV_per_atom": -0.822, "structure_is_by_analogy": true}, {"formula": "PtS2", "space_group": "P-3m1", "share_of_atoms": 0.273, "formation_energy_eV_per_atom": -0.444, "structure_is_from": "the Materials Project"}], "energy_above_that_mixture_meV_per_atom": 17}, "notes_on_the_results": {"notes": ["Through its 6 S, Pt shares corners with 6 As. Through its 3 S, As shares corners with 3 Pt. That count leaves out Cs.", "No moments survive from a start with parallel spins.", "The band gap is indirect, from A to M. The least direct gap lies at M.", "At its size, the gap in r²SCAN+rVV10 is typically 20 to 40% too narrow, by our tests, and can be under half the real one."], "on_the_method": {"known_error": "On compounds with a large volume per atom in our tests, it missed measured formation enthalpies by 0.06 eV per atom and volumes by 1.7% on average. Its competing phases and elements may have used any of our builds. Put on one zero, their energies agreed within 0.13 meV per atom in nine of ten, but about one magnetic run in fifty ended in another state."}}, "run_times": {"relaxation_and_ground_state": ["The learned potential PET-MAD, first guess at the structure, which DFT may not use (11 atoms): 12 s on 4 vCPUs (Intel Xeon).", "r²SCAN+rVV10 single point, 4 runs (11 atoms): from 10 s (4×4×4 k-mesh) to 24 s (144 k-points) on 4 vCPUs (Intel Xeon), summing to 66 s.", "r²SCAN+rVV10 relaxation (11 atoms, 81 k-points, 7 steps): 12 s on 16 vCPUs (Intel Xeon).", "r²SCAN+rVV10 single point with band energies (11 atoms, 81 k-points, bands at 95 k-points): 10 s on 16 vCPUs (Intel Xeon).", "r²SCAN+rVV10 single point with band energies (11 atoms, 81 k-points, bands at 23 k-points): 18 s on 4 vCPUs (Intel Xeon).", "r²SCAN+rVV10+SOC single point with band energies (11 atoms, 4×4×4 k-mesh, bands at 10 k-points): 8 s on 16 vCPUs (Intel Xeon).", "Together these used 14 vCPU-minutes."]}}